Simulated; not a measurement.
{"formula": "YAgP2", "space_group": "P4/nmm", "property": "plasma frequency and Fermi velocity", "method": {"name": "r²SCAN", "program": "The DFT code and BoltzTraP2 26.3.1", "known_error": "In our tests on 28 metals, its plasma frequencies missed the measured ones by 13% in the median and were mostly too high, most of all in the magnets Fe and FeSn, at 1.7 and 2.6 times the measured."}, "notes": ["BoltzTraP2 interpolated the bands from 16380 irreducible k-points. The sums over the Fermi surface are at 300 K, without spin–orbit coupling. The plasma frequency is Drude's, unscreened. All electrons are taken to have one mean free path λ, which isn't calculated. Correlations that make electrons heavier are left out."], "structure": {"origin_choice": 2, "cell": {"a": 3.818, "c": 10.317}, "sites": [["Y", "2c", 0.25, 0.25, 0.2803], ["Ag", "2a", 0.75, 0.25, 0], ["P", "2b", 0.75, 0.25, 0.5], ["P", "2c", 0.25, 0.25, 0.817]], "relaxed_in": "r²SCAN", "starting_structure": "a calculated one from the Alexandria database"}, "values": {"plasma_frequency_eV": 5.01, "rms_fermi_velocity_1e5_m_per_s": 9.99, "resistivity_times_mean_free_path_1e-16_ohm_m2": 21.8, "lowest_plasma_frequency_eV": 1.03, "highest_plasma_frequency_eV": 6.1, "resistivity_times_mean_free_path_along_best_axis_1e-16_ohm_m2": 14.8, "resistivity_times_mean_free_path_along_worst_axis_1e-16_ohm_m2": 401}, "ground_state": {"method": "r²SCAN", "program": "dft", "energy_above_hull_meV_per_atom": 135, "magnetic_order": "none"}, "notes_on_the_results": {"notes": ["The plasma frequency is 6.10 eV in the ab plane and 1.03 along c, with a root mean square of 5.01. On their own k-mesh, these sums have 0.18 states per eV and atom at the Fermi level.", "The resistivity times λ is 14.8 × 10⁻¹⁶ Ω m² in the ab plane and 401 along c, with a harmonic mean of 21.8."]}, "run_times": {"this_property": ["r²SCAN single point with band energies, 2 runs (8 atoms, 300 k-points): 25 s (bands at 60 k-points) and 29 s (bands at 140 k-points) on 4 vCPUs (Intel Xeon).", "r²SCAN single point with band energies, 22 runs (8 atoms, 300 k-points): from 10 s (bands at 320 k-points) to 42 s (bands at 1,820 k-points) on 16 vCPUs, summing to 9.0 min.", "BoltzTraP2, band interpolation and Boltzmann transport, 5 runs (8 atoms, 4 bands): from 5 s (60 irreducible k-points) to 27 s (2,223 irreducible k-points) on 4 vCPUs (AMD EPYC), summing to 52 s.", "BoltzTraP2, band interpolation and Boltzmann transport, 2 runs (8 atoms, 4 bands): 2.4 min (5,950 irreducible k-points) and 24 min (16,380 irreducible k-points) on 32 vCPUs (AMD EPYC).", "Together these used 17 vCPU-hours."]}}